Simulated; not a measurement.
{"formula": "Zn2SnSiN4", "space_group": "Pmn2_1", "property": "point defect", "of": {"defect": "Sn on Zn's site"}, "method": {"name": "HSE06 supercell at one k-point, with the atoms held where r²SCAN left them after a search in PBEsol, and corrected for its size", "program": "VASP 6.6.1, with our DFT code for the band gap and the permittivities, and pydefect 0.10.1 for the correction"}, "notes": ["Charges from +2 to 0 were calculated, in a supercell of 64 atoms whose images lie 10.0 Å apart. There, at one mean-value k-point, away from Γ, VASP relaxed twelve defect structures with PBEsol, and then, with r²SCAN, the best at each charge that the defect held. A relaxation stops, often at its first step in the second functional, once it is predicted to gain under 4 meV more in the first or 8 meV in the second, and that gain is counted. One that runs out of steps may have up to 50 meV left. The size correction (after Kumagai and Oba) uses a static permittivity of 9.6 to 11.1 by axis.", "VASP then ran HSE06 on three of the defect's structures and on the perfect cell, with the atoms held. Those are the states that were stable in r²SCAN or might become so, and the hybrid hasn't tested any other charge. The valence-band top is the perfect cell's highest level, moved by r²SCAN's step from its k-point to the true top, and the gap of 2.6 eV is HSE06's by our DFT code. These values leave out spin–orbit coupling, which hardly changes the ground state's gap.", "Only the nearest neighbours are listed, so longer bonds may be left out.", "The remaining notes are on the crystal's structure and ground state.", "The gap in r²SCAN is typically 20 to 30% too narrow, by our tests."], "caution": "Some of these results are doubtful; see the notes after them.", "values": {"host_band_gap_eV": 2.55, "stable_charges": null, "transition_levels": [{"charges": "+2/+1", "above_valence_band_eV": null, "below_conduction_band_eV": null}, {"charges": "+1/0", "above_valence_band_eV": null, "below_conduction_band_eV": null}]}, "structure": {"cell": {"a": 6.348, "b": 5.623, "c": 5.256}, "sites": [["Zn", "4b", 0.2486, 0.1654, 0], ["Sn", "2a", 0, 0.347, 0.5001], ["Si", "2a", 0, 0.6733, 0.0013], ["N", "2a", 0, 0.3771, 0.8934], ["N", "2a", 0, 0.6765, 0.3331], ["N", "4b", 0.2246, 0.8224, 0.8881]], "relaxed_in": "r²SCAN", "starting_structure": "a calculated one from the Alexandria database"}, "ground_state": {"method": "r²SCAN", "program": "our DFT code", "energy_above_hull_meV_per_atom": 21, "magnetic_order": "none"}, "notes_on_the_results": {"notes": ["As the Fermi level rises through the gap, the defect's charge seems to go from +2 to +1, then 0. (+2/+1) isn't settled: at a charge of +1, the search for a trapped electron found only one that has at most a quarter of its orbital on any one atom, and whose depth this method can't give. (+1/0) isn't settled: at a charge of +1, the search for a trapped electron found only one that has at most a quarter of its orbital on any one atom, and whose depth this method can't give. It isn't known whether the defect can turn negative.", "Counting from the valence-band top, the study from r²SCAN's energies, in the same gap, has (+2/+1) not settled; (+1/0) not settled. Not all of that study's levels are settled.", "At a charge of +2, it has 4 N at 2.04 to 2.07 Å, where Zn had 4 N at 2.02 to 2.05 Å.", "These further numbers aren't settled. By HSE06's own states, at +2, +1 and 0, the metastable (+1/0) lies 0.06 eV below the conduction-band bottom, (+2/0) lies 0.00 eV below the conduction-band bottom and (+2/+1) lies 0.05 eV inside the conduction band. The energy of an electron in a wide orbital depends on the cell. At its one k-point, the perfect crystal's lowest empty level lies 1.01 eV above the conduction-band bottom, and the electron gains up to 0.17 eV by exchange with itself.", "HSE06 often makes so wide a gap too narrow, by a few tenths of an eV or, in the widest, by over 2 eV, so levels may lie further from one edge or both than is given, and one just inside the true gap may be missed."], "on_the_method": {"known_error": "This sort of defect wasn't checked systematically, but donors' levels deeper than 0.1 eV were 0.3 eV from measured ones on average, and anion vacancies' 0.5 eV."}}, "run_times": {"this_property": ["Our DFT code, r²SCAN single point (16 atoms, 48 k-points): 18 s on 4 vCPUs (Intel Xeon Platinum 8124M).", "Our DFT code, HSE06 single point (16 atoms, 54 k-points): 41 s on 16 vCPUs (AMD EPYC).", "Our DFT code, r²SCAN single point with band energies (16 atoms, 108 k-points, bands at 4 k-points): 18 s on 4 vCPUs (AMD EPYC).", "Our DFT code, r²SCAN DFPT Γ-point phonons, permittivity and Born charges with their ground state (16 atoms, 96 k-points, further k-points of its own for the field's response): 69 s on 16 vCPUs (AMD EPYC).", "pydefect, finite-size charge corrections, 14 runs: 2 to 3 s each on 4 vCPUs, summing to 30 s.", "Its runs, timed or not, include those on the perfect crystal, and the semilocal search for the defect's structures."]}}